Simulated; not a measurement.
{"formula": "Li3NpSe4", "space_group": "P2/c", "property": "refractive index and optical absorption", "method": {"name": "r²SCAN by independent particles, moved to HSE06's gap, without excitons, local fields, phonons or spin–orbit coupling", "program": "dft", "known_error": "We have no test on magnets, and in our tests on 54 other crystals with direct gaps over 1.2 eV, it missed the refractive index measured below the gap by 3% on average."}, "notes": ["In a magnet one shift for all transitions is crude, and those within an ion's own shell, which colour many such crystals, are missing. With Np, spin–orbit coupling could lower the edge by anything from almost nothing to about 1.2 eV, and no value from this spectrum is corrected for that. If p, d or f levels of Np form a band edge, spin–orbit coupling mixes them, which can brighten a weak or forbidden transition, though not one that parity forbids, and can shrink the spread between polarisations. r²SCAN misplaces the f levels of Np, so the transitions from or to them are unreliable.", "Spin–orbit coupling, which is left out, splits a partly filled f shell, and may change the gap and this spectrum markedly.", "The onsets share the error of HSE06's gap. We have no test on such magnets, and in our tests on four magnetic dioxides of actinides HSE06 missed the measured gap by 0.3 eV on average.", "The remaining notes are on the crystal's structure and ground state.", "A partly filled 5f shell has several states in r²SCAN, and a calculation can end in one that is up to 0.1 eV per atom above the lowest, with another gap and another ranking of the magnetic orders.", "The ground state's moments on neptunium are the spins alone, without the orbital moments that spin–orbit coupling brings. The real moments on neptunium, and their order, may be quite different, or they may vanish.", "r²SCAN puts the filled 5f levels of neptunium too high and the empty ones too low, so the real gap may be much wider than r²SCAN's.", "r²SCAN can choose the wrong magnetic order, or give one to a crystal that really has none."], "caution": "The crystal's structure or ground state is in some doubt; see the notes after the results.", "values": {"refractive_index_at_long_wavelengths": 3.41, "electronic_permittivity": 11.6, "refractive_index_at_589_nm": 2.63, "refractive_index_at_589_nm_by_polarisation": {"nearly perpendicular to the ab plane": 2.52, "along b": 2.45, "at 5° from a": 2.94}, "birefringence_at_long_wavelengths": 0.974, "birefringence_at_589_nm": 0.483, "abbe_number": null, "onset_of_direct_absorption_at_1_per_μm_eV": 0.98, "onset_above_band_gap_eV": 0.25, "onset_of_direct_absorption_at_10_per_μm_eV": 1.02, "direct_absorption_at_589_nm_per_μm": 23, "efficiency_of_an_ideal_solar_cell_0.5_μm_thick_by_direct_absorption_percent": 20.7}, "structure": {"cell": {"a": 6.788, "b": 7.928, "c": 6.901, "beta": 110.11}, "sites": [["Li", "2e", 0, 0.1085, 0.25], ["Li", "2e", 0, 0.639, 0.25], ["Li", "2f", 0.5, 0.8829, 0.25], ["Np", "2f", 0.5, 0.3585, 0.25], ["Se", "4g", 0.2453, 0.1263, 0.0101], ["Se", "4g", 0.2599, 0.3846, 0.5002]], "relaxed_in": "r²SCAN", "starting_structure": "a calculated one from the Alexandria database"}, "ground_state": {"method": "r²SCAN", "program": "dft", "energy_above_hull_meV_per_atom": 59, "magnetic_order": "antiferromagnetic"}, "notes_on_the_results": {"notes": ["Every transition is moved up by 0.28 eV, which makes the least direct gap 0.92 eV, as in HSE06. The band gap in HSE06 is 0.73 eV, and without phonons nothing is absorbed between the two.", "The transition across r²SCAN's least direct gap is forbidden or nearly so: its Kane energy 2|p|²/m is under 0.01 eV. No transition at that point up to 3.0 eV higher has a mean Kane energy of 1 eV.", "Some polarisation reaches 1 per μm at 0.96 eV, and at 1.11 eV all of them do, a spread of 0.15 eV. The first polarisation lies along b and the last nearly perpendicular to the bc plane, 90° apart.", "Up to 8 eV, the mean ε₂, smoothed by 0.1 eV, has peaks of 13 at 1.2 eV and 5.1 at 5.3 eV.", "Light of 589 nm lies above the direct gap, so the index there is the real part of a complex one, which we haven't tested and which can change fast with the wavelength. The mean index doesn't rise from 656 nm to 486, where it is 2.68 and 2.56, so it has no Abbe number.", "Sunlight (AM1.5G) offers 58.8 mA/cm² above the band gap of 0.73 eV, of which a film 500 nm thick on a mirror, with no reflection at its front, absorbs 50.0 by direct transitions. With only the radiative loss of a perfect absorber with that gap, a film's efficiency would be 20.7%.", "The remaining notes are on the crystal's structure and ground state.", "The ground state's band edges weren't searched for again with spin–orbit coupling, so its gap with that may be too wide."]}, "run_times": {"this_property": ["HSE06 single point with band energies, 2 runs (32 atoms, 12 k-points, bands at 10 k-points, spin-polarised): 18 to 20 min each on 32 vCPUs (Intel Xeon).", "PBEsol+U single point, 2 runs (32 atoms, 4 k-points, spin-polarised): 44 to 82 s each on 4 vCPUs (Intel Xeon).", "PBEsol+U search for the lowest filling of the orbitals (32 atoms, 4 k-points, spin-polarised, light settings): 84 s on 4 vCPUs (Intel Xeon).", "r²SCAN single point with independent-particle optics, 2 runs (32 atoms, 72 k-points, spin-polarised): 1.9 min (1 k-point for the optics, 94 empty bands) and 88 min (179 empty bands, k·p interpolation between the k-points) on 16 vCPUs (Intel Xeon).", "Together these used 44 vCPU-hours."]}}